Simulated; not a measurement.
{"formula": "Na2MgGeCl6", "space_group": "R3", "property": "relaxed structure and formation energy", "method": {"name": "r²SCAN", "program": "dft", "known_error": "On oxides and halides in our tests, it missed measured formation enthalpies by 0.07 eV per atom and volumes by 1% on average. Its competing phases and elements may have used any of our builds. Put on one zero, their energies agreed within 0.13 meV per atom in nine of ten, but about one magnetic run in fifty ended in another state."}, "notes": ["A learned potential took the relaxation's first steps, and DFT finished it. No distortion of lower symmetry was looked for, except any that an order of spins or orbitals brings, so the crystal may be unstable against one.", "The hull is built from a list of measured and predicted phases of these elements, in the same method. Most of those were relaxed by a learned potential and then loosely by DFT, which in a few left the potential's cell as it was.", "A label such as Na1 counts that element's sites, in the structure's order.", "The formation energy is relative to bcc Na, hcp Mg, diamond Ge and Cl₂ molecules.", "Our list of phases has no other structure of this formula, so none was compared.", "The gap of a halide in r²SCAN is typically 25 to 35% too narrow, by our tests."], "structure": {"cell": {"a": 6.76, "c": 18.026}, "sites": [["Na", "3a", 0, 0, 0], ["Na", "3a", 0, 0, 0.4933], ["Mg", "3a", 0, 0, 0.6981], ["Ge", "3a", 0, 0, 0.2011], ["Cl", "9b", 0.0035, 0.3749, 0.4351], ["Cl", "9b", 0.0524, 0.6991, 0.2738]], "relaxed_in": "r²SCAN", "before_relaxation": {"source": "a calculated one from the Alexandria database", "space_group": "R3", "cell": {"a": 6.844, "c": 18.168}, "sites": [["Na", "3a", 0, 0, 0], ["Na", "3a", 0, 0, 0.494], ["Mg", "3a", 0, 0, 0.7006], ["Ge", "3a", 0, 0, 0.2028], ["Cl", "9b", 0.0025, 0.3786, 0.4376], ["Cl", "9b", 0.0559, 0.7023, 0.2762]]}}, "values": {"formation_energy_eV_per_atom": -1.716, "energy_above_hull_meV_per_atom": 50, "cohesive_energy_eV_per_atom": 3.27, "band_gap_eV": 4.1, "gap_is_direct": false, "least_direct_gap_eV": 4.24, "density_g_per_cm3": 2.48, "volume_Å3_per_atom": 23.78, "magnetic_order": "none", "dimensions_of_bonding": 3, "is_polar": true, "nearest_neighbours_Å": {"Mg–Cl": 2.46, "Ge–Cl": 2.59, "Na–Cl": 2.73}, "neighbours": {"Na1": "6 Cl (3 at 2.76 and 3 at 2.83 Å) [NaCl₆ octahedron, angles 79 to 106°]", "Na2": "6 Cl (3 at 2.73 and 3 at 2.88 Å) [NaCl₆ octahedron, angles 75 to 106°]", "Mg": "6 Cl (3 at 2.46 and 3 at 2.60 Å) [MgCl₆ octahedron, angles 84 to 96°]", "Ge": "6 Cl (3 at 2.59 and 3 at 2.80 Å) [GeCl₆ octahedron, angles 83 to 97°]", "Cl1": "1 Mg at 2.46 Å, 2 Na at 2.73 and 2.83 Å and 1 Ge at 2.80 Å", "Cl2": "1 Ge at 2.59 Å, 1 Mg at 2.60 Å and 2 Na at 2.76 and 2.88 Å"}, "shortest_distances_of_other_pairs_Å": {"Na–Ge": 3.63, "Na–Mg": 3.69}, "lowest_mixture_of_other_formulas": [{"formula": "Na6MgCl8", "space_group": "Fm-3m", "share_of_atoms": 0.5, "formation_energy_eV_per_atom": -2.116, "structure_is_from": "the Materials Project"}, {"formula": "GeCl4", "space_group": "P2_1/c", "share_of_atoms": 0.25, "formation_energy_eV_per_atom": -1.099, "structure_is_from": "the Materials Project"}, {"formula": "MgCl2", "space_group": "R-3m", "share_of_atoms": 0.2, "formation_energy_eV_per_atom": -2.164, "structure_is_from": "the Materials Project"}, {"formula": "Ge", "share_of_atoms": 0.05}], "energy_above_that_mixture_meV_per_atom": 50}, "notes_on_the_results": {"notes": ["Through its 6 Cl, Na1 shares a face with 1 Ge, edges with 3 Mg, and corners with 6 Na (Na–Cl–Na 122 to 125°) and 3 Ge. Through its 6 Cl, Na2 shares a face with 1 Mg, edges with 3 Ge, and corners with 6 Na (Na–Cl–Na 122 to 125°) and 3 Mg. Through its 6 Cl, Mg shares a face with 1 Na, edges with 3 Na, and corners with 3 Na and 6 Ge. Through its 6 Cl, Ge shares a face with 1 Na, edges with 3 Na, and corners with 3 Na and 6 Mg.", "No moments survive from a start with parallel spins.", "The band gap is indirect, from a point near k = (0, 0.22, 1.44) to the zone-boundary point k = (0.5, 0, 0.5). The least direct gap lies at the zone-boundary point k = (0, 0, 1.5). Here k is in the reciprocal axes of the conventional cell."]}, "run_times": {"relaxation_and_ground_state": ["The learned potential PET-MAD, first guess at the structure, which DFT may not use (10 atoms): 10 s on 4 vCPUs (AMD EPYC).", "r²SCAN single point, 2 runs (10 atoms): 16 s (196 k-points) and 17 s (50 k-points, spin-polarised) on 4 vCPUs (Intel Xeon).", "r²SCAN relaxation (10 atoms, 50 k-points, 5 steps): 12 s on 4 vCPUs (AMD EPYC).", "r²SCAN single point with band energies, 2 runs (10 atoms, 50 k-points): 10 s (bands at 42 k-points) and 16 s (bands at 25 k-points) on 4 vCPUs.", "Together these used 5.4 vCPU-minutes."]}}